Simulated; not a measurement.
{"formula": "Ca4PdPt2Ag", "space_group": "R-3m", "property": "electric field gradients and quadrupole couplings", "method": {"name": "r²SCAN", "program": "dft", "known_error": "In our tests on 74 crystals, 83 quadrupole couplings of various elements lay typically 10% from the measured ones, and within 25% four times in five, though small ones can be far off."}, "notes": ["Spin–orbit coupling is left out, which can move the gradients at and beside Pt. In our tests it moved some heavy elements' by next to nothing, and Bi's in Bi₂Se₃ by over half."], "caution": "Some of these results are doubtful; see the notes after them.", "structure": {"cell": {"a": 4.978, "c": 24.38}, "sites": [["Ca", "6c", 0, 0, 0.1222], ["Ca", "6c", 0, 0, 0.3723], ["Pd", "3a", 0, 0, 0], ["Pt", "6c", 0, 0, 0.2483], ["Ag", "3b", 0, 0, 0.5]], "relaxed_in": "r²SCAN", "starting_structure": "a calculated one from the Alexandria database"}, "values": {"sites": null}, "ground_state": {"method": "r²SCAN", "program": "dft", "energy_above_hull_meV_per_atom": 28, "magnetic_order": "none"}, "notes_on_the_results": {"notes": ["The gradients are for atoms at rest. Vzz is the tensor's principal value of largest size, in 10²¹ V/m², and η its asymmetry. A site's number counts its element's sites in the structure's order. None is given as a value, since a gradient at Pt didn't settle.", "The gradient at Pt didn't settle, since its Vzz of about −0.18 changes by 0.17 on a coarser mesh of k-points.", "Vzz at other sites: Ca1 −0.29, Ca2 +0.30, Pd +0.25, Ag −0.02. Vzz at Pd is unsure, since it changes much with the k-points.", "At another element's site that isn't called unsure, a coarser mesh of k-points may change the gradient by up to a quarter, or by 0.04 × 10²¹ V/m² where it is small."]}, "run_times": {"this_property": ["r²SCAN single point with electric field gradients, 2 runs (8 atoms, 800 eV cutoff): 24 s (1,323 k-points) and 42 s (2,704 k-points) on 16 vCPUs (AMD EPYC)."]}}